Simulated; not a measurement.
{"formula": "Ca2MnGaSe5", "space_group": "Cmc2_1", "property": "electric field gradients and quadrupole couplings", "method": {"name": "r²SCAN", "program": "dft", "known_error": "In our tests on 74 crystals, none a known magnet or with a U, 83 quadrupole couplings lay typically 10% from the measured ones, but small ones can be far off, and in four salts with nearly degenerate d orbitals Fe's Mössbauer splittings were mostly 1.6 to 3 times too large."}, "notes": ["The gradients are for atoms at rest. Vzz is the tensor's principal value of largest size. A coupling is the size of eQVzz/h, for the isotope's tabulated quadrupole moment Q (Stone, IAEA, INDC(NDS)-0833, 2021). A site's number counts its element's sites in the structure's order.", "The gradients are those of the magnetic state, whose order, uneven filling of the orbitals or slight distortion can give a site a gradient or an asymmetry that the structure's symmetry forbids. Where it makes a site's atoms differ, the largest is given. An NQR line leaves out the hyperfine field of that order, which would split it.", "The remaining notes are on the crystal's structure and ground state.", "Without a U, r²SCAN can turn an insulating sulfide or selenide with moments into a metal, as r²SCAN did GaV₄S₈ in our tests, though most such metals had no gap in HSE06 either.", "r²SCAN can give a metal moments that are too large, or that the real one lacks, and can choose the wrong order."], "caution": "Some of these results are doubtful; see the notes after them.", "values": {"sites": {"Ca1": {"Vzz_1e21_V_per_m2": 1.82, "asymmetry": 0.7, "isotope": "43Ca", "quadrupole_coupling_size_MHz": 1.8, "highest_NQR_line_MHz": 0.366}, "Ca2": {"Vzz_1e21_V_per_m2": -0.73, "asymmetry": 1.0, "isotope": "43Ca", "quadrupole_coupling_size_MHz": 0.719, "highest_NQR_line_MHz": 0.138}, "Mn": {"Vzz_1e21_V_per_m2": 1.19, "asymmetry": 0.15, "isotope": "55Mn", "quadrupole_coupling_size_MHz": 9.52, "highest_NQR_line_MHz": 2.84}, "Ga": {"Vzz_1e21_V_per_m2": -3.84, "asymmetry": 0.37, "Vzz_axis": "towards a neighbouring Se", "isotope": "69Ga", "quadrupole_coupling_size_MHz": 15.9, "highest_NQR_line_MHz": 8.12}, "Se1": {"Vzz_1e21_V_per_m2": -17.6, "asymmetry": 0.92}, "Se2": {"Vzz_1e21_V_per_m2": -12.3, "asymmetry": 0.06}, "Se3": {"Vzz_1e21_V_per_m2": 4.16, "asymmetry": 0.29}, "Se4": {"Vzz_1e21_V_per_m2": 8.38, "asymmetry": 0.85}, "Se5": {"Vzz_1e21_V_per_m2": 22.7, "asymmetry": 0.28}}}, "structure": {"cell": {"a": 3.887, "b": 17.737, "c": 12.546}, "sites": [["Ca", "4a", 0, 0.0999, 0], ["Ca", "4a", 0, 0.1255, 0.34], ["Mn", "4a", 0, 0.2257, 0.6067], ["Ga", "4a", 0, 0.4284, 0.2099], ["Se", "4a", 0, 0.0574, 0.5956], ["Se", "4a", 0, 0.2693, 0.9682], ["Se", "4a", 0, 0.2935, 0.2405], ["Se", "4a", 0, 0.3671, 0.6604], ["Se", "4a", 0, 0.4921, 0.3746]], "relaxed_in": "r²SCAN", "starting_structure": "a calculated one from the Alexandria database"}, "ground_state": {"method": "r²SCAN", "program": "dft", "energy_above_hull_meV_per_atom": 75, "magnetic_order": "ferromagnetic", "kind_of_order_is_decided_in_this_method": false}, "notes_on_the_results": {"notes": ["By Löwdin's projections, Ga's p orbital along the axis of Vzz holds 0.62 electrons, and the two across it 0.58 each on average. These counts move charge from anions to cations, so they compare only between sites with like neighbours, and to about 0.03 electron. In our tests an imbalance of under 0.2 electron followed the gradient poorly.", "At Ca1, Ca2, Mn, Se1, Se2, Se3, Se4 and Se5, a coarser mesh of k-points may change the gradient by up to a quarter, or by 0.04 × 10²¹ V/m² where it is small.", "Where the asymmetry is near 1, Vzz's sign and axis say little.", "The remaining notes are on the crystal's structure and ground state.", "The magnetic order is undecided, since the lowest states are too close to rank with confidence."]}, "run_times": {"this_property": ["r²SCAN single point with electric field gradients, 2 runs (18 atoms, spin-polarised): 2.3 min (240 k-points) and 5.6 min (540 k-points) on 16 vCPUs (AMD EPYC).", "r²SCAN single point (18 atoms, 240 k-points, spin-polarised): 3.0 min on 16 vCPUs (AMD EPYC).", "Together these used 2.9 vCPU-hours."]}}